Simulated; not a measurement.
{"formula": "C32H30Si2", "space_group": "P-1", "property": "band gap under pressure", "method": {"name": "r²SCAN+rVV10, from cells of slightly less and more volume with the shape and atoms relaxed, at 0 K", "program": "dft", "known_error": "In our tests of r²SCAN on nine mostly stiff crystals without moments, the gap's dE/d ln V was on average 1.0 eV from the measured one and its dE/dP 7 meV per GPa, though a soft crystal's error per GPa can be many times that."}, "notes": ["Its molecules, chains or layers are only weakly bound to one another, so the modulus, and any slope per GPa, is rough."], "caution": "Some of these results are doubtful; see the notes after them.", "structure": {"cell": {"a": 5.713, "b": 9.957, "c": 11.583, "alpha": 75.75, "beta": 77.11, "gamma": 85.03}, "sites": [["Si", "2i", 0.1021, 0.2656, 0.3818], ["C", "2i", 0.0034, 0.86, 0.8143], ["C", "2i", 0.005, 0.9293, 0.9064], ["C", "2i", 0.0132, 0.1961, 0.266], ["C", "2i", 0.1618, 0.9581, 0.081], ["C", "2i", 0.1673, 0.8865, 0.986], ["C", "2i", 0.1646, 0.671, 0.5177], ["C", "2i", 0.1812, 0.4171, 0.881], ["C", "2i", 0.1853, 0.3452, 0.7885], ["C", "2i", 0.2658, 0.1227, 0.4728], ["C", "2i", 0.3186, 0.4063, 0.3039], ["C", "2i", 0.3234, 0.9143, 0.159], ["C", "2i", 0.3332, 0.7756, 0.9749], ["C", "2i", 0.3353, 0.378, 0.9588], ["C", "2i", 0.3449, 0.2374, 0.7754], ["C", "2i", 0.4874, 0.8049, 0.1472], ["C", "2i", 0.4931, 0.7333, 0.0523], ["H", "2i", 0.0548, 0.5038, 0.8891], ["H", "2i", 0.0566, 0.3748, 0.7299], ["H", "2i", 0.1063, 0.6342, 0.4474], ["H", "2i", 0.1503, 0.0413, 0.5335], ["H", "2i", 0.2582, 0.4838, 0.231], ["H", "2i", 0.2634, 0.586, 0.5678], ["H", "2i", 0.2884, 0.7545, 0.4714], ["H", "2i", 0.321, 0.9688, 0.2296], ["H", "2i", 0.3554, 0.1661, 0.5288], ["H", "2i", 0.3536, 0.4603, 0.3695], ["H", "2i", 0.3361, 0.722, 0.9036], ["H", "2i", 0.3307, 0.4309, 0.0307], ["H", "2i", 0.344, 0.1796, 0.7074], ["H", "2i", 0.4063, 0.0756, 0.4127], ["H", "2i", 0.4903, 0.3617, 0.2642]], "relaxed_in": "r²SCAN+rVV10", "starting_structure": "a measured one from the Crystallography Open Database"}, "values": {"gap_slope_with_pressure_meV_per_GPa": -89.6, "gap_slope_with_log_volume_eV": 0.79, "least_direct_gap_slope_with_log_volume_eV": 1.38, "hydrostatic_bulk_modulus_GPa": 8.8}, "ground_state": {"method": "r²SCAN+rVV10", "program": "dft", "energy_above_hull_meV_per_atom": 170, "band_gap_eV": 0.55, "magnetic_order": "none"}, "notes_on_the_results": {"notes": ["With 2% less and more volume (steps of 0.02 in ln V), and the shape and atoms relaxed, the pressure changes by +0.19 and −0.16 GPa, which is a bulk modulus of 8.8 GPa. Each 1% of volume changes a by 0.58%, b by 0.16% and c by 0.24%, and the angles too.", "The r²SCAN+rVV10 gap changes by −15 meV when squeezed and by +17 meV when stretched, so dE/d ln V is 0.79 eV and dE/dP is −89.6 meV per GPa.", "The least direct gap changes by −28 meV when squeezed and by +27 meV when stretched, so its dE/d ln V is 1.38 eV and its dE/dP is −157.3 meV per GPa.", "A slope of under 1 eV in the volume is within the method's error, so even its sign is unsure.", "The remaining notes are on the crystal's structure and ground state.", "In our tests on crystals of molecules, so narrow a gap in r²SCAN+rVV10 was typically 25 to 40% narrower than HSE06's, which may itself be too narrow."]}, "run_times": {"this_property": ["r²SCAN+rVV10 relaxation in a fixed cell, 11 runs (64 atoms, 72 k-points): from 40 s (1 step) to 3.3 min (9 steps) on 16 vCPUs, summing to 16 min.", "r²SCAN+rVV10 single point with band energies, 3 runs (64 atoms, 54 k-points, bands at 49 k-points): 33 to 42 s each on 16 vCPUs (Intel Xeon), summing to 1.9 min.", "Together these used 4.8 vCPU-hours."]}}